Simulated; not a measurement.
{"formula": "C13H16N2O4", "space_group": "P-1", "property": "orbital make-up of the electronic states", "method": {"name": "r²SCAN+rVV10, with Löwdin's projections of the states", "program": "our DFT code", "known_error": "In our tests on 61 crystals, our DFT code and VASP agreed within 0.05 eV on a centre and 1 point on a share nine times in ten, but another choice of orbitals often changes a share by 10 to 60% of itself, and typically moves a centre by 0.1 eV, or by 0.3 for an early metal's d and 0.7 for a metal's p."}, "notes": ["Our DFT code projects the states on free atoms' orbitals, made orthogonal by Löwdin's method, and our own script averages over energy, so counts and shares are approximate.", "A shell's centre is the mean energy of the middle 80% of its filled states, over all its element's atoms, and its marks are the means around their 10% and 90% points. Its count includes its share of the bonds, so a formally empty shell has one too.", "What a shell has below the lowest energy that is counted, as in the 2s bands of N, O and F, is left out, so its count can be short.", "Energies are from the valence-band top, and states are counted down to −12 eV. A shell may have gaps between its marks, so its centre is a mean and needn't be a level. Weight in a distant band can pull a mark far out, and the centre too.", "The shares of the highest filled and the lowest empty state are means over any states that are degenerate with them. Those within 0.3 eV can differ, since a flatter band nearby can outweigh that state.", "The rest of the states lies in shells that aren't named, such as most elements' outer s, or in no orbital, as between the atoms.", "The remaining notes are on the crystal's structure and ground state.", "In a crystal of molecules, the gap in r²SCAN+rVV10 was typically 35 to 45% narrower than by G₀W₀ in our tests."], "caution": "The crystal's structure or ground state is in some doubt; see the notes after the results.", "structure": {"cell": {"a": 6.83, "b": 7.776, "c": 12.64, "alpha": 108.52, "beta": 105.63, "gamma": 91.51}, "sites": [["C", "2i", -0.0097, 0.1633, 0.1353], ["C", "2i", 0.0804, 0.2772, 0.7068], ["C", "2i", 0.1005, 0.7952, 0.2713], ["C", "2i", 0.1475, 0.7161, 0.1665], ["C", "2i", 0.1668, 0.2996, 0.2175], ["C", "2i", 0.2358, 0.9404, 0.3596], ["C", "2i", 0.3065, 0.5183, 0.397], ["C", "2i", 0.3249, 0.7782, 0.1502], ["C", "2i", 0.3423, 0.3326, 0.1854], ["C", "2i", 0.3656, 0.2293, 0.0688], ["C", "2i", 0.4131, 0.0041, 0.3441], ["C", "2i", 0.4606, 0.9231, 0.2391], ["C", "2i", 0.4766, 0.5553, 0.3647], ["H", "2i", 0.0332, 0.6988, 0.6253], ["H", "2i", 0.0241, 0.0245, 0.1295], ["H", "2i", 0.0439, 0.8286, 0.9523], ["H", "2i", 0.0501, 0.7879, 0.532], ["H", "2i", 0.0446, 0.6021, 0.0987], ["H", "2i", 0.1448, 0.814, 0.8345], ["H", "2i", 0.2002, 1.0015, 0.4411], ["H", "2i", 0.2648, 0.2687, -0.0009], ["H", "2i", 0.3172, 0.4594, 0.7732], ["H", "2i", 0.2893, 0.5922, 0.4819], ["H", "2i", 0.2781, 0.9257, 0.708], ["H", "2i", 0.3647, 0.7134, 0.0706], ["H", "2i", 0.3282, 0.0824, 0.0467], ["H", "2i", 0.3985, 0.3389, 0.5789], ["H", "2i", 0.523, 0.2556, 0.069], ["H", "2i", 0.5183, 0.1158, 0.4126], ["O", "2i", 0.1136, 0.2227, 0.6112], ["O", "2i", 0.131, 0.7634, 0.601], ["O", "2i", 0.202, 0.4087, 0.7974], ["O", "2i", 0.3698, 1.0214, 0.7801], ["N", "2i", 0.1531, 0.391, 0.3236], ["N", "2i", 0.4941, 0.4612, 0.26]], "relaxed_in": "r²SCAN+rVV10", "starting_structure": "a measured one from the Crystallography Open Database"}, "values": {"filled_shells": {"C 2p": {"electrons_per_atom": 2.7, "centre_eV": -5.01, "lower_mark_eV": -9.4, "upper_mark_eV": -1.1}, "H 1s": {"electrons_per_atom": 0.6, "centre_eV": -5.8, "lower_mark_eV": -9.9, "upper_mark_eV": -3.2}, "O 2p": {"electrons_per_atom": 4.8, "centre_eV": -4.08, "lower_mark_eV": -8.4, "upper_mark_eV": -1.2}, "N 2p": {"electrons_per_atom": 3.5, "centre_eV": -4.27, "lower_mark_eV": -9.6, "upper_mark_eV": -1.1}}, "shares_within_0.3_eV_of_the_valence_band_top_percent": {"C 2p": 67, "O 2p": 31, "N 2p": 1, "the rest": 1}, "shares_within_0.3_eV_of_the_conduction_band_bottom_percent": {"N 2p": 50, "C 2p": 42, "H 1s": 2, "O 2p": 2, "the rest": 4}, "shares_of_the_highest_filled_state_percent": {"C 2p": 69, "O 2p": 29, "the rest": 1}, "shares_of_the_lowest_empty_state_percent": {"N 2p": 47, "C 2p": 43, "O 2p": 3, "H 1s": 3, "the rest": 4}}, "ground_state": {"method": "r²SCAN+rVV10", "program": "our DFT code", "energy_above_hull_meV_per_atom": 156, "magnetic_order": "none"}, "notes_on_the_results": {"notes": ["The remaining notes are on the crystal's structure and ground state.", "The crystal's relaxation moved far from the starting structure.", "Its volume ends 14% smaller than in the measured structure from which it began. The calculation leaves out thermal and zero-point expansion."]}, "run_times": {"this_property": ["Our DFT code, r²SCAN+rVV10 single point with density of states (70 atoms, 48 k-points, 360-point k-mesh for the density of states): 5.7 min on 16 vCPUs (Intel Xeon)."]}}